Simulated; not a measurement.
{"material": "amorphous Zr₇₆Si₂₄ oxynitride with 32% N", "family": "amorphous high-κ oxides", "design": {"base": "Zr", "second": "Si", "second_percent": 24, "third": null, "third_percent": 0, "fourth": null, "fourth_percent": 0, "nitrogen": 32}, "nominal_atomic_percent": {"N": 20.25, "O": 43.04, "Si": 8.81, "Zr": 27.9}, "method": "The learned potential PET-MAD-S 1.6 cooled 6 melts of about 98 atoms (starting temperature 3800 to 4400 K) at 83 to 260 K/ps, with its pressure corrected to DFT's, to 45% of their starting temperature, and then to 300 K in a few ps. r²SCAN+rVV10 then relaxed each glass's atoms and volume at 0 K. Springs kept the hot anions from pairing. So fast a quench leaves more disorder than a real glass has, and the composition may really crystallise or unmix. VASP then calculated the cells in r²SCAN+rVV10 at one k-point, without spin. A cell counts as relaxed if no force is over 0.15 eV/Å. A learned potential proposes how the ions follow a strain or a field, and directions in which it slides are pinned. That can leave one cell's modulus a fifth too high. The moduli are Voigt's averages, an upper bound. Neighbours are counted within 1.32 times the cation's usual distance to its three nearest anions, and their means are over the cations. The mean bond length averages each kind of bond's median. The formation energy is from the elements' crystals and molecules, whose runs had their own cutoff and k-meshes, with no correction. The electrons' responses are plain r²SCAN's. The spectrum is of independent electrons on a finer mesh, with the empty bands raised by HSE06's shift. Tauc's line is fitted where α is 30,000 to 200,000 per cm, and no gap is given where it ends well below the cells' lowest transitions. The index is at 633 nm, from ε∞ in a finite field, with that spectrum's dispersion.", "check_against_measurements": {"summary": "Against measurements on dense films and bulk glasses of oxides and oxynitrides, this method's mean error, and its root-mean-square error in a change, were: density 1% low and 5% (45 cases); Young's modulus 18% low and 21% (29 cases); index 1% high and 3% (34 cases); dielectric constant κ 3% low and 37% (76 cases); Tauc gap 13% low and 23% (31 cases, and 1 with no value). Over amorphous materials of all sorts, they were 1% high and 2% for 50 bond lengths, and 1% high and 13% for 53 coordination numbers. No formation energy or thermal conductivity was compared.", "properties": {"density": {"bar": "met", "least_change_taken_as_resolved": "12%"}, "Young's modulus": {"bar": "missed, with an error in a change of 21% (23% among films), against a bar of 11% and 64% for predicting no change", "least_change_taken_as_resolved": "26%"}, "refractive index": {"bar": "missed, with an error in a change of 4.1% among films, against a bar of 3.5% and 19% for predicting no change", "least_change_taken_as_resolved": "7%"}, "dielectric constant κ": {"bar": "missed, with an error in a change of 37% (45% among films), against a bar of 15% and 90% for predicting no change", "least_change_taken_as_resolved": "57%"}, "Tauc gap": {"bar": "missed, with an error in a change of 23%, against a bar of 9% and 39% for predicting no change", "least_change_taken_as_resolved": "26%"}, "mean bond length": {"bar": "missed, with an error in a change of 2.7% among films, against a bar of 2% and 22% for predicting no change", "least_change_taken_as_resolved": "4%"}, "mean coordination number": {"bar": "missed, with an error in a change of 13% (15% among films), against a bar of 10% and 69% for predicting no change", "least_change_taken_as_resolved": "17%"}}}, "known_limit": "In the comparison with measurements, five of nine films with much La or Zr had a calculated κ of 1.6 to 1.8 times the measured one, though two of LaLuO₃ had a third too little. So a rise in κ that comes from adding either may not be real.", "density_g_per_cm3": {"mean": 4.993, "standard_error": 0.035, "cells": 6}, "youngs_modulus_gpa": {"mean": 139.701, "standard_error": 6.79, "cells": 6}, "refractive_index": {"mean": 2.292, "standard_error": 0.011, "cells": 4}, "static_dielectric_constant": {"mean": 22.533, "standard_error": 1.155, "cells": 4}, "tauc_gap_ev": {"mean": 3.705, "standard_error": 0.028, "cells": 4}, "mean_coordination": {"mean": 5.719, "standard_error": 0.05, "cells": 6}, "mean_bond_length_angstrom": {"mean": 2.08, "standard_error": 0.003, "cells": 6}, "formation_energy_ev_per_atom": {"mean": -2.816, "standard_error": 0.006, "cells": 6}, "reuss_lower_bound_on_youngs_modulus_gpa": 119.443, "neighbours": {"N": {"Si": {"number": 0.933, "median_distance_angstrom": 1.712}, "Zr": {"number": 2.758, "median_distance_angstrom": 2.182}}, "O": {"Si": {"number": 0.382, "median_distance_angstrom": 1.656}, "Zr": {"number": 2.76, "median_distance_angstrom": 2.149}}, "Si": {"N": {"number": 2.154, "median_distance_angstrom": 1.712}, "O": {"number": 1.865, "median_distance_angstrom": 1.656}}, "Zr": {"N": {"number": 2.006, "median_distance_angstrom": 2.182}, "O": {"number": 4.248, "median_distance_angstrom": 2.149}}}, "spectrum": {"note": "Near and below the gap it includes the defect states that so fast a quench leaves.", "photon_energy_ev": [2.7, 3.2, 3.7, 4.2, 4.7, 5.2, 5.7, 6.2, 6.7], "epsilon_2": [0.0, 0.0, 0.021, 0.462, 1.559, 2.787, 3.825, 4.641, 5.124]}, "notes_on_the_results": {"remarks": ["1 of the 6 melts showed Bragg peaks at first, and ended amorphous only when cooled again, faster.", "HSE06's highest filled and lowest empty levels at Γ, which may be a defect's, lie 3.72, 3.74, 3.68, 3.79 eV apart in the cells. It puts the six levels on each side of the gap 0.91 eV further apart, on average, than r²SCAN does.", "Tauc's line is fitted to the cells' mean r²SCAN spectrum of independent electrons, raised by that much, where α is 30,000 to 200,000 cm⁻¹. α first reaches 10,000 cm⁻¹ at 3.90 eV and 100,000 cm⁻¹ at 4.60 eV.", "The cells' own indices are 2.281, 2.299, 2.320, 2.268, and those cells' mean density is 4.999 g/cm³."]}, "run_times": ["melt and quench on the learned potential PET-MAD-S 1.6 (with VASP's single points, to correct its pressure), 6 runs (98 to 101 atoms): 4,894 to 10,970 s each on 4 vCPUs (AMD EPYC).", "r²SCAN+rVV10 relaxation in VASP, 6 runs (98 to 101 atoms): 255 to 464 s each on 16 vCPUs (AMD EPYC, Intel Xeon).", "r²SCAN response to a field in VASP, 4 runs (98 to 101 atoms): 833 to 2,419 s each on 16 vCPUs (AMD EPYC, Intel Xeon).", "r²SCAN+rVV10 force constants in VASP, 4 runs (98 to 101 atoms): 393 to 605 s each on 16 vCPUs (AMD EPYC, Intel Xeon).", "r²SCAN+rVV10 elastic constants in VASP, 6 runs (98 to 101 atoms): 574 to 1,103 s each on 16 vCPUs (AMD EPYC, Intel Xeon).", "HSE06 levels in VASP, 4 runs (98 to 101 atoms): 138 to 296 s each on 16 vCPUs (AMD EPYC, Intel Xeon).", "r²SCAN optical spectrum in VASP, 4 runs (98 to 101 atoms): 510 to 887 s each on 16 vCPUs (AMD EPYC, Intel Xeon)."]}